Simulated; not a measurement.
{"formula": "W2Rh2Pt", "space_group": "C2/c", "property": "relaxed structure and formation energy", "method": {"name": "r²SCAN", "program": "our DFT code", "known_error": "On alloys and other crystals with few anions or none in our tests, it missed measured formation enthalpies by 0.05 eV per atom and volumes by 1.5% on average. Its competing phases and elements may have used any of our builds. Put on one zero, their energies agreed within 0.13 meV per atom in nine of ten, but about one magnetic run in fifty ended in another state."}, "notes": ["A learned potential took the relaxation's first steps, and DFT finished it. No distortion of lower symmetry was looked for, except any that an order of spins or orbitals brings, so the crystal may be unstable against one.", "The values with spin–orbit coupling rest on a further run, with no atom moved. All the others leave it out. In our tests on six compounds, our DFT code and VASP differed by 0.01 eV per atom on average in the coupling's effect on the formation energy.", "The hull is built from a list of measured and predicted phases of these elements, in the same method. Most of those were relaxed by a learned potential and then loosely by DFT, which in a few left the potential's cell as it was.", "In our tests the cohesive energies of 22 transition metals missed by 0.4 eV per atom on average, and a compound carries its elements' errors in proportion.", "The states at the Fermi level are averaged over about 0.1 eV.", "The formation energy is relative to bcc W, fcc Rh and fcc Pt.", "Our list of phases has no other structure of this formula, so none was compared."], "values": {"formation_energy_eV_per_atom": -0.165, "energy_above_hull_meV_per_atom": 98, "cohesive_energy_eV_per_atom": 6.66, "band_gap_eV": 0.0, "states_at_fermi_level_per_eV_per_atom": 0.67, "unenhanced_sommerfeld_coefficient_mJ_per_K2_per_mol_of_atoms": 1.59, "density_g_per_cm3": 17.3, "volume_Å3_per_atom": 14.75, "magnetic_order": "none", "formation_energy_with_spin_orbit_eV_per_atom": -0.153, "band_gap_with_spin_orbit_eV": 0.0, "states_at_fermi_level_with_spin_orbit_per_eV_per_atom": 0.68, "dimensions_of_bonding": 3, "is_polar": false, "nearest_neighbours_Å": {"W–Rh": 2.65, "W–Pt": 2.7}, "neighbours": {"W": "6 Rh at 2.65 to 2.79 Å, 3 W (1 at 2.68, 1 at 2.69 and 1 at 2.97 Å) and 3 Pt (1 at 2.70, 1 at 2.79 and 1 at 2.84 Å) [anticuboctahedron]", "Rh": "6 W at 2.65 to 2.79 Å, 3 Pt (1 at 2.73, 1 at 2.75 and 1 at 2.77 Å) and 3 Rh at 2.78 Å [anticuboctahedron]", "Pt": "6 W (2 at 2.70, 2 at 2.79 and 2 at 2.84 Å) and 6 Rh (2 at 2.73, 2 at 2.75 and 2 at 2.77 Å) [anticuboctahedron]"}, "shortest_distances_of_other_pairs_Å": {"Pt–Pt": 3.9}, "lowest_mixture_of_other_formulas": [{"formula": "WRh2", "space_group": "Pnma", "share_of_atoms": 0.6, "formation_energy_eV_per_atom": -0.264, "structure_is_from": "Alexandria"}, {"formula": "WPt2", "space_group": "Immm", "share_of_atoms": 0.3, "formation_energy_eV_per_atom": -0.348, "structure_is_from": "the Materials Project"}, {"formula": "W", "share_of_atoms": 0.1}], "energy_above_that_mixture_meV_per_atom": 98}, "structure": {"cell": {"a": 9.324, "b": 4.787, "c": 7.121, "beta": 111.81}, "sites": [["W", "8f", 0.1058, 0.1597, 0.4655], ["Rh", "8f", 0.1957, 0.3271, 0.1497], ["Pt", "4e", 0, 0.6655, 0.25]], "relaxed_in": "r²SCAN", "before_relaxation": {"source": "a calculated one from the Alexandria database", "space_group": "C2/c", "cell": {"a": 9.4, "b": 4.829, "c": 7.17, "beta": 111.76}, "sites": [["W", "8f", 0.1055, 0.1602, 0.464], ["Rh", "8f", 0.1954, 0.3271, 0.1496], ["Pt", "4e", 0, 0.6664, 0.25]]}}, "notes_on_the_results": {"notes": ["No lower state came from starting with parallel or opposed spins."]}, "run_times": {"relaxation_and_ground_state": ["The learned potential PET-MAD, first guess at the structure, which DFT may not use (10 atoms): 13 s on 4 vCPUs (AMD EPYC).", "Our DFT code, r²SCAN single point, 2 runs (10 atoms): 10 s (240 k-points, light settings) and 14 s (72 k-points, spin-polarised) on 4 vCPUs (AMD EPYC).", "Our DFT code, r²SCAN single point, 9 runs: from 6 s to 24 s (both of those: 10 atoms, 240 k-points, spin-polarised, light settings) on 16 vCPUs, summing to 2.1 min.", "Our DFT code, r²SCAN relaxation (10 atoms, 288 k-points, 7 steps): 11 s on 16 vCPUs (AMD EPYC).", "Our DFT code, r²SCAN single point with band energies (10 atoms, 320 k-points, bands at 444 k-points): 22 s on 16 vCPUs (Intel Xeon).", "Our DFT code, r²SCAN single point with density of states (10 atoms, 135 k-points, 1,080-point k-mesh for the density of states): 11 s on 16 vCPUs (AMD EPYC).", "Our DFT code, r²SCAN+SOC single point with density of states (10 atoms, 135 k-points, 1,080-point k-mesh for the density of states): 69 s on 16 vCPUs (Intel Xeon).", "Together these used 66 vCPU-minutes."]}}